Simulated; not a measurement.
{"material": "amorphous Y₀.₈Zr₀.₂O₁.₁₆N₀.₂₉ on 4H-SiC", "family": "amorphous insulators on GaN and silicon carbide", "design": {"channel": "4H-SiC", "host": "Y", "guest": "Zr", "share": 0.2, "nitrogen": 0.2}, "what": "one cell of amorphous Y₀.₈Zr₀.₂O₁.₁₆N₀.₂₉", "formula": "Y32Zr8N12O46", "method": "Quenched from the melt with the learned potential PET-MAD, which also gave the vibrations, and relaxed with its cell in r²SCAN (our DFT code). The gap with vibrations is from one snapshot, so its difference from the gap at rest is noisy. A gap is at Γ. It passes over one filled level for every 20 anions, and up to as many empty ones that are spread over fewer than ten atoms. The optical permittivity is from r²SCAN in VASP.", "check_against_measurements": {"summary": "Barriers for holes were compared with 18 photoemission values from three groups, mostly of simple oxides on GaN. A change of insulator within one group's values was 0.63 eV off, against 1.03 eV for predicting no change, but among the metal oxides alone it was hardly better than predicting no change. Barriers for electrons failed the same check (1.6 eV off, no better than no change), and oxynitrides, the interface's own dipole and the other properties are unchecked.", "properties": {"barrier for holes": {"bar": "missed, with an error in a change of 0.63 eV, where 0.5 was allowed and predicting no change gives 1.03", "least_change_taken_as_resolved": "0.65 eV"}}, "failed": {"barrier for electrons": "an error in a change of 1.63 eV, against a bar of 0.50 and 1.60 for predicting no change"}}, "known_limit": "Against 12 measured cases on GaN and SiC, ten of this method's conduction edges were within about 0.8 eV, as often high as low. MgO's was about 3 eV too low, and that of an oxide of Al and Ti 1.5 eV too high. So a change in the barrier for electrons between insulators was no better than predicting none.", "caveats": ["By our own rule, a cell is partly crystallised if its cations' strongest Bragg peak is over half a perfect crystal's. Glassy ones have 0.15 to 0.4 of it, and some lie between.", "The hybrid's gaps of these glasses can miss those of real films by about 2 eV either way. Silica's is 9.9 eV against a measured 8.9 (Afanas'ev and Stesmans, 2000), and MgO's barriers on GaN are 2.3 eV for holes and 0.1 for electrons, against a measured 1.2 and 2.8 (Supardan and colleagues, 2019)."], "quench_ps": 13.8, "partly_crystallised": false, "density_g_cm3": 4.906, "optical_permittivity_zz": 4.386, "gap_ev": {"r2scan": 2.917, "hse06": 3.72, "dielectric_dependent_pbe0": 4.283, "dielectric_dependent_pbe0_with_vibrations": 4.141}, "cations": {"Y": {"anions_around": 5.938, "median_bond_angstrom": 2.313}, "Zr": {"anions_around": 5.75, "median_bond_angstrom": 2.12}}, "largest_force_left_ev_angstrom": 0.034, "structure_from_learned_potential": {"lattice_angstrom": [[11.502, 0.0, 0.0], [0.0, 11.502, 0.0], [0.0, 0.0, 11.502]], "sites_fractional": [["N", 0.8035, 0.9499, 0.8927], ["Y", 0.6868, 0.3598, 0.053], ["Y", 0.1367, 0.1573, 0.0212], ["Y", 0.2495, 0.4503, 0.9411], ["O", 0.3721, 0.1601, 0.2482], ["O", 0.8048, 0.4803, 0.7422], ["Zr", 0.9597, 0.518, 0.4135], ["Y", 0.4902, 0.6154, 0.0308], ["Y", 0.2083, 0.7294, 0.472], ["Zr", 0.7208, 0.8424, 0.7636], ["O", 0.0525, 0.8542, 0.1548], ["N", 0.8759, 0.3419, 0.0938], ["Y", 0.2225, 0.532, 0.2313], ["Y", 0.1861, 0.4523, 0.6122], ["O", 0.7827, 0.4564, 0.4282], ["O", 0.5552, 0.2148, 0.0638], ["O", 0.1559, 0.2819, 0.5334], ["O", 0.1325, 0.5139, 0.7976], ["Y", 0.8875, 0.0934, 0.7683], ["O", 0.3062, 0.3859, 0.3071], ["Y", 0.6965, 0.0934, 0.9867], ["Y", 0.9321, 0.2616, 0.5188], ["O", 0.3669, 0.496, 0.0999], ["O", 0.7654, 0.2283, 0.6193], ["N", 0.0747, 0.1495, 0.206], ["Zr", 0.911, 0.2291, 0.22], ["O", 0.9889, 0.45, 0.5819], ["O", 0.8034, 0.2077, 0.3714], ["N", 0.607, 0.6614, 0.7063], ["Y", 0.9295, 0.5259, 0.076], ["O", 0.1201, 0.5164, 0.0742], ["O", 0.3477, 0.626, 0.6084], ["Y", 0.9405, 0.8946, 0.5605], ["O", 0.6056, 0.4161, 0.6033], ["N", 0.628, 0.7712, 0.9175], ["O", 0.2987, 0.935, 0.2161], ["Y", 0.7172, 0.5966, 0.8765], ["O", 0.5956, 0.4331, 0.8672], ["O", 0.0724, 0.8489, 0.4133], ["N", 0.3913, 0.8581, 0.4354], ["Zr", 0.6943, 0.3329, 0.7447], ["Y", 0.9344, 0.8337, 0.9868], ["O", 0.5174, 0.0218, 0.933], ["Zr", 0.4233, 0.0392, 0.3722], ["O", 0.0037, 0.3424, 0.3447], ["Y", 0.4125, 0.0461, 0.095], ["O", 0.8501, 0.7435, 0.6921], ["O", 0.9018, 0.5872, 0.2521], ["Y", 0.1315, 0.9789, 0.2856], ["O", 0.271, 0.7096, 0.255], ["O", 0.7717, 0.2256, 0.8728], ["Y", 0.2342, 0.6878, 0.7695], ["N", 0.6909, 0.5493, 0.069], ["O", 0.8215, 0.8006, 0.1381], ["O", 0.1144, 0.6642, 0.6251], ["O", 0.121, 0.9126, 0.6663], ["N", 0.5399, 0.955, 0.2384], ["O", 0.2712, 0.0969, 0.7578], ["Y", 0.4265, 0.324, 0.1693], ["N", 0.2957, 0.2654, 0.999], ["O", 0.6126, 0.6626, 0.4448], ["N", 0.9836, 0.0954, 0.593], ["O", 0.7897, 0.0981, 0.1557], ["O", 0.3701, 0.5941, 0.8736], ["Y", 0.6495, 0.3129, 0.4367], ["Y", 0.4742, 0.512, 0.7207], ["Y", 0.1879, 0.2522, 0.3438], ["Y", 0.499, 0.7568, 0.5711], ["N", 0.5648, 0.1192, 0.4463], ["Y", 0.7317, 0.5912, 0.5717], ["Zr", 0.4249, 0.8027, 0.2679], ["O", 0.2437, 0.9984, 0.9974], ["Y", 0.6449, 0.8246, 0.1049], ["O", 0.1233, 0.7983, 0.9065], ["Y", 0.1722, 0.0986, 0.5934], ["O", 0.5597, 0.9072, 0.7007], ["Y", 0.9223, 0.7802, 0.2966], ["Zr", 0.4763, 0.8605, 0.8799], ["O", 0.3279, 0.3781, 0.7448], ["Y", 0.9683, 0.5895, 0.732], ["N", 0.4217, 0.8079, 0.0461], ["O", 0.0441, 0.0622, 0.878], ["O", 0.242, 0.077, 0.4197], ["O", 0.137, 0.5593, 0.4072], ["O", 0.8358, 0.918, 0.3928], ["O", 0.9049, 0.646, 0.9211], ["Y", 0.6195, 0.0769, 0.6257], ["O", 0.5518, 0.6896, 0.2085], ["O", 0.8961, 0.6709, 0.4691], ["O", 0.3291, 0.8493, 0.7839], ["Y", 0.3922, 0.2185, 0.8321], ["Y", 0.6836, 0.5622, 0.2753], ["Y", 0.2256, 0.8139, 0.0741], ["O", 0.7799, 0.974, 0.6524], ["Zr", 0.1807, 0.9557, 0.8229], ["O", 0.5597, 0.2082, 0.7438], ["O", 0.6003, 0.3876, 0.2593], ["Y", 0.7127, 0.0391, 0.3218]]}, "structure_after_r2scan": {"lattice_angstrom": [[11.393, -0.147, -0.079], [-0.147, 11.68, 0.028], [-0.079, 0.028, 11.394]], "sites_fractional": [["N", 0.795, 0.9461, 0.9008], ["Y", 0.6791, 0.359, 0.0606], ["Y", 0.1376, 0.1536, 0.0247], ["Y", 0.2455, 0.4624, 0.9416], ["O", 0.37, 0.1546, 0.2441], ["O", 0.8015, 0.4807, 0.734], ["Zr", 0.9579, 0.5156, 0.4117], ["Y", 0.4985, 0.6203, 0.0356], ["Y", 0.2137, 0.7309, 0.4649], ["Zr", 0.7208, 0.8387, 0.7654], ["O", 0.0531, 0.8538, 0.1578], ["N", 0.8727, 0.3418, 0.09], ["Y", 0.2272, 0.5303, 0.2338], ["Y", 0.1866, 0.4573, 0.6089], ["O", 0.7784, 0.4529, 0.4226], ["O", 0.5343, 0.2148, 0.0339], ["O", 0.16, 0.2862, 0.5363], ["O", 0.1314, 0.5216, 0.7919], ["Y", 0.8957, 0.0837, 0.7703], ["O", 0.3049, 0.3809, 0.3046], ["Y", 0.6993, 0.105, 0.9755], ["Y", 0.9273, 0.2637, 0.5182], ["O", 0.37, 0.4987, 0.1014], ["O", 0.7503, 0.2347, 0.6023], ["N", 0.0687, 0.1481, 0.2082], ["Zr", 0.9073, 0.2299, 0.2177], ["O", 0.9901, 0.4507, 0.5808], ["O", 0.7999, 0.2085, 0.3671], ["N", 0.6133, 0.6611, 0.7018], ["Y", 0.9272, 0.5276, 0.0734], ["O", 0.1224, 0.54, 0.0745], ["O", 0.3467, 0.6277, 0.6079], ["Y", 0.9429, 0.8913, 0.5629], ["O", 0.5964, 0.4146, 0.5994], ["N", 0.6231, 0.7553, 0.9193], ["O", 0.3009, 0.9298, 0.2252], ["Y", 0.7194, 0.5903, 0.8743], ["O", 0.5937, 0.4262, 0.8612], ["O", 0.0726, 0.8473, 0.4135], ["N", 0.3949, 0.8563, 0.4366], ["Zr", 0.6924, 0.3311, 0.7389], ["Y", 0.9407, 0.8353, 0.9828], ["O", 0.5463, 0.9887, 0.961], ["Zr", 0.417, 0.0322, 0.3755], ["O", 0.0017, 0.3433, 0.3433], ["Y", 0.4187, 0.0374, 0.099], ["O", 0.8603, 0.7568, 0.6974], ["O", 0.901, 0.5873, 0.2514], ["Y", 0.131, 0.9795, 0.2875], ["O", 0.2796, 0.7049, 0.2628], ["O", 0.7879, 0.2209, 0.8506], ["Y", 0.2335, 0.6932, 0.7694], ["N", 0.6977, 0.5408, 0.0671], ["O", 0.8255, 0.7945, 0.1303], ["O", 0.1124, 0.6802, 0.6221], ["O", 0.1118, 0.9283, 0.6756], ["N", 0.541, 0.9554, 0.2418], ["O", 0.2716, 0.1071, 0.773], ["Y", 0.4145, 0.3194, 0.1606], ["N", 0.2801, 0.2819, 0.0009], ["O", 0.602, 0.6583, 0.4382], ["N", 0.9818, 0.1028, 0.5925], ["O", 0.7765, 0.1002, 0.1534], ["O", 0.3757, 0.6041, 0.8724], ["Y", 0.6436, 0.3075, 0.4345], ["Y", 0.4732, 0.5151, 0.7201], ["Y", 0.1853, 0.2505, 0.3479], ["Y", 0.5008, 0.7555, 0.5707], ["N", 0.5611, 0.1141, 0.45], ["Y", 0.7233, 0.583, 0.564], ["Zr", 0.441, 0.8005, 0.2681], ["O", 0.2474, 0.9998, 0.0063], ["Y", 0.6568, 0.851, 0.089], ["O", 0.1299, 0.798, 0.9092], ["Y", 0.173, 0.108, 0.6023], ["O", 0.5598, 0.902, 0.7059], ["Y", 0.9204, 0.7785, 0.2952], ["Zr", 0.4753, 0.8477, 0.8847], ["O", 0.3272, 0.3857, 0.749], ["Y", 0.9667, 0.5957, 0.7233], ["N", 0.4181, 0.8038, 0.0522], ["O", 0.0406, 0.0447, 0.8926], ["O", 0.2405, 0.0776, 0.4267], ["O", 0.1387, 0.5567, 0.41], ["O", 0.8355, 0.9133, 0.3902], ["O", 0.9058, 0.6447, 0.9168], ["Y", 0.6178, 0.0737, 0.632], ["O", 0.5737, 0.7028, 0.1998], ["O", 0.8917, 0.6628, 0.4727], ["O", 0.3291, 0.8555, 0.7801], ["Y", 0.3953, 0.2367, 0.8453], ["Y", 0.6857, 0.5613, 0.2684], ["Y", 0.2248, 0.8053, 0.0855], ["O", 0.7799, 0.9718, 0.6528], ["Zr", 0.1878, 0.9572, 0.8305], ["O", 0.5615, 0.1986, 0.7559], ["O", 0.5982, 0.3815, 0.247], ["Y", 0.7119, 0.0377, 0.3281]]}, "run_times": ["r²SCAN and HSE06 on the channel's crystal in our DFT code (8 atoms): 8 s on 16 vCPUs (Intel Xeon).", "melt, quench and vibrations of the glass with PET-MAD, 6 runs (98 atoms): 1,208 to 3,097 s each on 4 vCPUs (AMD EPYC).", "r²SCAN relaxation of the glass in our DFT code, 6 runs (98 atoms): 235 to 694 s each on 16 vCPUs (Intel Xeon).", "levels of the glass in our DFT code, once with HSE06 and twice with dielectric-dependent PBE0, 6 runs (98 atoms): 285 to 454 s each on 16 vCPUs (AMD EPYC, Intel Xeon).", "melt and quench of the insulator on the channel with PET-MAD, 10 runs (277 atoms): 900 to 1,096 s each on 16 vCPUs (AMD EPYC, Intel Xeon).", "r²SCAN relaxation of the stack in our DFT code, 10 runs (373 atoms): 287 to 965 s each on 16 vCPUs (Intel Xeon)."]}